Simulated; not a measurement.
{"formula": "MgNi2Si2", "space_group": "I4/mmm", "property": "Bader charges", "method": {"name": "r²SCAN, with Bader's analysis of the density", "program": "our DFT code", "known_error": "In our tests on over 100 crystals, our DFT code's and VASP's mean charges of an element differed by 0.01 e in the median, and by about 0.3 e at most, in perchlorates, where our DFT code's match a calculation with all the electrons."}, "notes": ["A Bader charge is not an oxidation state: in a salt it's usually smaller, and in an alloy it also counts how the atoms share the space.", "Our own script averages the atoms' charges, and gives any maximum of the density on a bond between two like atoms of a non-metal or metalloid to those atoms.", "Electrons between the atoms, as in an electride, count as an atom's unless the density has a maximum there."], "structure": {"cell": {"a": 3.812, "c": 9.521}, "sites": [["Mg", "2a", 0, 0, 0], ["Ni", "4d", 0, 0.5, 0.25], ["Si", "4e", 0, 0, 0.378]], "relaxed_in": "r²SCAN", "starting_structure": "a calculated one from the Open Quantum Materials Database"}, "values": {"mean_charges_e": {"Mg": 1.66, "Ni": -0.64, "Si": -0.19}, "mean_basin_volumes_Å3": {"Mg": 6.0, "Ni": 14.7, "Si": 16.9}}, "ground_state": {"method": "r²SCAN", "program": "our DFT code", "energy_above_hull_meV_per_atom": 52, "magnetic_order": "none"}, "notes_on_the_results": {"notes": ["The remaining notes are on the crystal's structure and ground state.", "Another structure of this formula, one from Alexandria in space group Cmcm, lies 6 meV per atom below the crystal."]}, "run_times": {"this_property": ["Our DFT code, r²SCAN single point with Bader charges (5 atoms, 1,600 k-points): 21 s on 4 vCPUs (Intel Xeon)."]}}